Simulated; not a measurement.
{"formula": "BaAu4SnSb2", "space_group": "P4/mmm", "property": "electric field gradients and quadrupole couplings", "method": {"name": "r²SCAN+rVV10", "program": "dft", "known_error": "These runs use's own PAW data, which differ from the ground state's."}, "notes": ["The gradients are for atoms at rest. Vzz is the tensor's principal value of largest size. A coupling is the size of eQVzz/h, for the isotope's tabulated quadrupole moment Q (Stone, IAEA, INDC(NDS)-0833, 2021).", "Spin–orbit coupling is left out, which can move the gradients at and beside Au, Sn and Sb. In our tests it moved some heavy elements' by next to nothing, and Bi's in Bi₂Se₃ by over half."], "caution": "Some of these results are doubtful; see the notes after them.", "values": {"sites": {"Ba": {"Vzz_1e21_V_per_m2": -4.07, "asymmetry": 0.0, "isotope": "137Ba", "quadrupole_coupling_size_MHz": 23.2, "highest_NQR_line_MHz": 11.6}, "Au": {"Vzz_1e21_V_per_m2": 12.8, "asymmetry": 0.9, "Vzz_axis": "at right angles to c", "isotope": "197Au", "quadrupole_coupling_size_MHz": 169, "highest_NQR_line_MHz": 95.4}, "Sn": {"Vzz_1e21_V_per_m2": null}, "Sb": {"Vzz_1e21_V_per_m2": 19.1, "asymmetry": 0.0, "isotope": "121Sb", "quadrupole_coupling_size_MHz": 251, "highest_NQR_line_MHz": 75.2}}}, "structure": {"cell": {"a": 4.917, "c": 8.265}, "sites": [["Ba", "1a", 0, 0, 0], ["Au", "4i", 0, 0.5, 0.3264], ["Sn", "1b", 0, 0, 0.5], ["Sb", "2h", 0.5, 0.5, 0.1763]], "relaxed_in": "r²SCAN+rVV10", "starting_structure": "a calculated one from the Alexandria database"}, "ground_state": {"method": "r²SCAN+rVV10", "program": "dft", "energy_above_hull_meV_per_atom": 69, "magnetic_order": "none"}, "notes_on_the_results": {"notes": ["In 10²¹ V/m², Vzz comes out as +1.28 (asymmetry 0.00) at Sn. That isn't given as a value, since it changes much with the k-points.", "By Löwdin's projections in the DFT code, Au's d orbitals hold 9.70 electrons, and dxy + dx²−y² − (dxz + dyz)/2 − dz² is +0.02, with z along the axis of Vzz. These counts move charge from anions to cations, so they compare only between sites with like neighbours, and to about 0.03 electron. A positive imbalance makes Vzz more positive, but uneven p orbitals, which aren't counted, often outweigh it.", "The gradient at Au is less sure than the known error says. Those of linear gold(I) were 11 to 38% too small, and those of square-planar gold(III) up to 1.9 mm/s off, most of all where the measured one is near zero.", "At Ba and Sb, a coarser mesh of k-points may change the gradient by up to a quarter, or by 0.04 × 10²¹ V/m² where it is small.", "Where the asymmetry is near 1, Vzz's sign and axis say little."]}, "run_times": {"this_property": ["r²SCAN+rVV10 single point with electric field gradients (8 atoms, 1,960 k-points): 71 s on 4 vCPUs (Intel Xeon).", "r²SCAN+rVV10 single point with electric field gradients on a coarser k-mesh as a check (8 atoms, 968 k-points): 24 s on 4 vCPUs (Intel Xeon).", "r²SCAN+rVV10 single point (8 atoms, 432 k-points): 25 s on 4 vCPUs (AMD EPYC).", "Together these used 8.0 vCPU-minutes."]}}